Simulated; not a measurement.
{"formula": "Zr4In5Al2", "space_group": "P2/m", "property": "plasma frequency and Fermi velocity", "method": {"name": "r²SCAN", "program": "The DFT code and BoltzTraP2 26.3.1", "known_error": "In our tests on 28 metals, its plasma frequencies missed the measured ones by 13% in the median and were mostly too high, most of all in the magnets Fe and FeSn, at 1.7 and 2.6 times the measured."}, "notes": ["BoltzTraP2 interpolated the bands from 632 irreducible k-points. The sums over the Fermi surface are at 300 K, without spin–orbit coupling. The plasma frequency is Drude's, unscreened. All electrons are taken to have one mean free path λ, which isn't calculated. Correlations that make electrons heavier are left out.", "These are the figures of the magnetic order that is given, and can change much with that order."], "caution": "The crystal's structure or ground state is in some doubt; see the notes after the results.", "values": {"plasma_frequency_eV": 2.68, "rms_fermi_velocity_1e5_m_per_s": 3.38, "resistivity_times_mean_free_path_1e-16_ohm_m2": 25.9, "lowest_plasma_frequency_eV": 1.77, "highest_plasma_frequency_eV": 3.37, "resistivity_times_mean_free_path_along_best_axis_1e-16_ohm_m2": 18.4, "resistivity_times_mean_free_path_along_worst_axis_1e-16_ohm_m2": 48.6, "spin_polarisation_of_current_percent": 2}, "structure": {"cell": {"a": 7.573, "b": 3.189, "c": 9.674, "beta": 94.37}, "sites": [["Zr", "2m", 0.2352, 0, 0.5554], ["Zr", "2m", 0.3294, 0, 0.1236], ["In", "1b", 0, 0.5, 0], ["In", "2n", 0.0626, 0.5, 0.3061], ["In", "2n", 0.3187, 0.5, 0.8402], ["Al", "2n", 0.4399, 0.5, 0.3691]], "relaxed_in": "r²SCAN", "starting_structure": "a calculated one from the Alexandria database"}, "ground_state": {"method": "r²SCAN", "program": "dft", "energy_above_hull_meV_per_atom": 45, "magnetic_order": "ferromagnetic", "kind_of_order_is_decided_in_this_method": false}, "notes_on_the_results": {"notes": ["The plasma frequency is 3.37 eV along b, 2.65 at 20° from [101] and 1.77 at 6° from [10−1], with a root mean square of 2.68.", "The resistivity times λ is 18.4 × 10⁻¹⁶ Ω m² along b, 24.5 at 25° from the normal to the bc plane and 48.6 at 12° from [10−1], with a harmonic mean of 25.9.", "The mean plasma frequency is 1.91 eV for the majority spin and 1.88 eV for the minority spin, which add in squares. In these sums the two spins have 0.29 and 0.22 states per eV and atom, with root-mean-square velocities of 3.20 and 3.59 × 10⁵ m/s. With one relaxation time, the current's spin polarisation is 2%, in favour of the majority spin.", "The remaining notes are on the crystal's structure and ground state.", "The magnetic order is undecided, since the lowest states are too close to rank with confidence. DFT often gives a metal weak moments that the real one lacks, so this one's may not be real."]}, "run_times": {"this_property": ["r²SCAN single point with band energies, 5 runs (11 atoms, 400 k-points, spin-polarised): from 27 s to 48 s (both of those: bands at 320 k-points) on 16 vCPUs (AMD EPYC), summing to 3.0 min.", "BoltzTraP2, band interpolation and Boltzmann transport, 3 runs (11 atoms): from 3 s (14 bands, 95 irreducible k-points) to 5 s (13 bands, 632 irreducible k-points) on 4 vCPUs (Intel Xeon), summing to 12 s.", "Together these used 49 vCPU-minutes."]}}